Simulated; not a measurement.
{"film": "amorphous In–Ga oxide (In:Ga = 2:1)", "defect": "one added H", "method": "Plane-wave PAW DFT in VASP 6.6.1, with the potentials In_d, Ga_d_GW, Zn, O and H, at 450 eV, in a periodic amorphous cell of about 72 metal atoms, made self-consistent at the one k-point (¼, ¼, ¼). Each run begins with a rough one in PBEsol, which in a charged cell gives a BRMIX warning, as it starts from neutral atoms. Every run is a single point at a structure that r²SCAN relaxed in our DFT code, in a cell that a learned potential had quenched. A defect's structure is a minimum from a search about one site. It needn't be the lowest there, nor its charge the stable one. The cell has one defect for about 100 O, and a uniform background cancels any charge. Its O are matched to the perfect film's by the least movement, which also names any vacant site, and a distance from the defect is from the nearest of that site and its H. r²SCAN and LAK are meta-GGAs, and HSE06 is a screened hybrid. A quadrupole coupling, as NMR sees it, is C_Q = eQV_zz/h, where V_zz is the largest principal value in size of the electric field gradient at the nucleus, with the atoms at rest and no spin. η is that tensor's asymmetry, from 0 to 1, and near 1 the sign of C_Q means little. Q is 2.85783 for ²H, −25.58 for ¹⁷O, 772 for ¹¹⁵In, 107 for ⁷¹Ga and 122 for ⁶⁷Zn, in mb (Pyykkö, Mol. Phys. 116, 1328, 2018), the last good to 8%. The cores are frozen, so their polarisation is left out. The atoms described are any H, any hydroxyl's O, the nearest metal to any H on metal and, where electrons are trapped, the nearby metal or pair of metals whose spheres gain most s electrons in r²SCAN. Beside an H, those must also match the metals that hold the electrons in our DFT code. If that leaves no O or no metal, the most changed one is added, which is that within 4 Å whose 1s level the defect moves most, up or down. In, Ga and Zn count as bonded to O within 2.65, 2.35 and 2.5 Å, and to H within 2.45, 2.2 and 2.25, and H to O within 1.3.", "film's_making": "The film is modelled by 8 cubic, periodic and stoichiometric cells of 180 atoms, with no surface and no hydrogen of their own. A learned potential cooled each from a melt, at 10 K/ps from 1,900 to 700 K, at no pressure. r²SCAN relaxed the cells to zero pressure, though a cube keeps a shear stress of about 1 GPa, and aged them: it put a vacancy (neutral, and +2) or a proton at each O, or a hydride beside each metal atom, relaxed, undid that and relaxed again, and kept any form that was over 0.04 eV lower with no O–O or metal–metal bond. A wider search can still find lower ones. A sputtered or ALD film isn't made so, and its structure may differ.", "known_errors": "Against PySCF's r²SCAN with all electrons in 11 small molecules, the gradients at In, Ga and Zn were on average 10 to 12% too small with the usual potentials, and 2 to 4% with semicore ones, which free the next s and p shells. With either they were about 4% too small at O, and 3% too large at H. In four cells of amorphous InGaZnO₄, semicore potentials raised In's by 10%, Ga's by 9% and Zn's by 4%. No value here is corrected for that. In five defects' cells with the usual potentials, a cutoff of 600 eV or four k-points moved an element's in r²SCAN by under 1% on average. No larger cell was tried, and no second code has repeated a film.", "lab_check": "Against seven measured couplings of Zn, Ga and O in crystalline oxides and hydroxides, r²SCAN's median miss was 20%, which misses our bar of 15%, LAK's 20% and HSE06's 18%. r²SCAN's were 20 to 26% too small at three Ga, 43% at the one Zn, and up to 17% too large at three O. With semicore potentials, which we tried afterwards, its median miss was 18%. We found none at In or H, or in a film.", "series": "Quadrupole couplings: added H atoms in amorphous In–Ga oxide (In:Ga = 2:1)", "cell": {"name": "cell 2, site 110", "atoms_with_no_defect": "In48 Ga24 O108", "side_Å": 13.15, "film's_density_g/cm³": 6.44}, "charge": "−1", "hydrogen_is": "a hydroxyl", "atoms_within_4_Å_of_the_defect_or_described_below,_by_their_numbers_in_this_cell,_xyz_in_Å": "H 180: 0.00 0.00 0.00; O 126: 0.19 0.18 0.94; O 141: -0.54 0.46 -1.89; Ga 55: -0.61 1.75 1.44; O 132: 0.29 -2.49 0.17; O 100: -2.55 -0.45 -0.01; In 17: -0.25 -1.62 2.07; Ga 57: -1.93 -0.84 -1.72; In 46: 0.98 2.26 -1.69; O 153: 0.06 2.99 0.20; O 139: 2.72 1.79 -0.52; O 110: 2.92 -0.79 1.65; O 105: -2.37 1.83 1.76; Ga 67: 3.26 0.86 1.00; O 114: -1.77 -2.68 -1.65; In 43: 1.78 -2.94 -1.22; O 178: 3.24 -1.42 -1.22; Ga 68: -3.58 1.11 0.40; O 161: 0.28 2.43 2.90; In 16: 0.45 -0.22 -3.80; O 92: -2.06 -2.85 1.54; O 133: -1.82 -0.70 3.32; O 128: 1.07 -2.13 -3.04; O 94: 2.04 1.03 -3.12; Ga 71: -1.12 -3.71 0.11; O 154: 0.81 -0.28 3.80; In 24: 3.88 -4.93 -1.29", "about_this_form": ["A wider search in r²SCAN has since found a lower form at this site and charge.", "In r²SCAN this form's highest filled level lies over the conduction edge or within 0.3 eV of it, so in a larger cell the band may take its electrons.", "Its H is bonded as at charge +1, and metals nearby trap the two further electrons. Except in Ga-rich films with no In, such forms nearly always lie over their site's form at +1 in HSE06, even with the Fermi level at the conduction edge.", "The film doesn't go back once this defect is undone, so its changes include a lasting rearrangement."], "nuclei": [{"nucleus": "²H of atom 180", "is": "a hydroxyl's H", "neighbours_(and_how_many_O_each_metal_has)": "nearest O at 0.979 and 2.02 Å; its O has Ga at 1.83 Å (4 O), In at 2.16 Å (6 O)", "C_Q_MHz": {"r²SCAN": 0.253, "LAK": 0.252, "HSE06": 0.254}, "η": {"r²SCAN": 0.06, "LAK": 0.06, "HSE06": 0.06}}, {"nucleus": "¹⁷O of atom 126", "is": "a hydroxyl's O", "neighbours_(and_how_many_O_each_metal_has)": "Ga at 1.83 Å (4 O), In at 2.16 Å (6 O); H at 0.979 Å", "from_the_defect_Å": 0.98, "in_the_perfect_film": "Ga at 1.81 Å (4 O), In at 2.10 Å (6 O), In at 2.19 Å (5 O)", "moved_from_there_Å": 0.23, "in_the_perfect_film_in_r²SCAN": {"C_Q_MHz": 6.17, "η": 0.49}, "C_Q_MHz": {"r²SCAN": 5.9, "LAK": -5.98, "HSE06": 6.03}, "η": {"r²SCAN": 0.96, "LAK": 0.93, "HSE06": 0.93}}, {"nucleus": "¹¹⁵In of atom 43", "is": "a metal with a share of the trapped electrons", "neighbours": "O at 2.08, 2.10 and 2.12 Å; nearest metal In at 2.90 Å", "from_the_defect_Å": 3.64, "in_the_perfect_film": "O at 2.06, 2.07, 2.18, 2.19 and 2.20 Å; nearest metal Ga at 3.17 Å", "moved_from_there_Å": 2.01, "s_electrons_gained_in_r²SCAN": 0.18, "in_the_perfect_film_in_r²SCAN": {"C_Q_MHz": 177, "η": 0.56}, "C_Q_MHz": {"r²SCAN": 192, "LAK": 201, "HSE06": 207}, "η": {"r²SCAN": 0.33, "LAK": 0.53, "HSE06": 0.46}}, {"nucleus": "¹¹⁵In of atom 24", "is": "a metal with a share of the trapped electrons", "neighbours": "O at 2.09, 2.25, 2.35, 2.40, 2.42 and 2.46 Å; nearest metal In at 2.90 Å", "from_the_defect_Å": 6.41, "in_the_perfect_film": "O at 2.08, 2.14, 2.17, 2.18, 2.32 and 2.50 Å; nearest metal Ga at 3.13 Å", "moved_from_there_Å": 0.11, "s_electrons_gained_in_r²SCAN": 0.07, "in_the_perfect_film_in_r²SCAN": {"C_Q_MHz": 237, "η": 0.76}, "C_Q_MHz": {"r²SCAN": -272, "LAK": -282, "HSE06": -294}, "η": {"r²SCAN": 0.6, "LAK": 0.57, "HSE06": 0.58}}], "other_atoms_within_4_Å": {"columns": "the atom (and its neighbours), its distance from the defect in Å, C_Q in MHz in the perfect film in r²SCAN, the same here in r²SCAN, LAK and HSE06, and η here in r²SCAN", "rows": ["O 141 (In3Ga) 2.02 3.56 -4.12 -3.95 -4.24 0.35", "Ga 55 (4 O) 2.35 -16.2 -14.1 -14.2 -14.7 0.95", "O 132 (In2Ga, was In2Ga2) 2.52 2.28 5.11 4.83 5.29 0.44", "O 100 (Ga3) 2.59 5.03 4.48 4.23 4.62 0.25", "In 17 (6 O) 2.64 -169 130 130 139 0.79", "Ga 57 (4 O, was 5 O) 2.72 9.5 -14.6 -14.8 -15.4 0.80", "In 46 (6 O) 2.99 202 227 224 236 0.81", "O 153 (In3Ga) 3.00 -1.65 1.45 1.36 1.54 0.84", "O 139 (In3Ga) 3.29 3.25 3.13 2.99 3.22 0.85", "O 110 (In2Ga) 3.45 -3.86 -4.17 -3.93 -4.35 0.85", "O 105 (In2Ga2, was InGa2) 3.48 3.30 2.97 2.80 3.09 0.97", "Ga 67 (4 O) 3.52 30.5 32.2 32.1 33.2 0.30", "O 114 (In2Ga2) 3.61 -3.92 -3.68 -3.59 -3.75 0.13", "O 178 (In3) 3.74 4.46 -5.13 -4.71 5.32 0.95", "Ga 68 (6 O) 3.77 8.7 9.3 9.3 9.7 0.45", "O 161 (In2Ga2) 3.80 -1.56 -2.02 -1.89 -2.13 0.49", "In 16 (6 O) 3.83 143 -156 -155 -161 0.65", "O 92 (In2Ga2) 3.84 1.11 1.02 0.94 1.10 0.59", "O 133 (In2Ga) 3.85 5.45 5.44 5.01 5.72 0.86", "O 128 (In3Ga) 3.86 -2.27 3.04 2.86 3.07 0.39", "O 94 (In3Ga) 3.86 -1.28 -2.11 -2.01 -2.21 0.39", "Ga 71 (5 O) 3.88 19.1 -24.2 -24.5 -25.3 0.33", "O 154 (In2Ga2) 3.89 4.53 4.23 4.03 4.34 0.69"]}, "run_times": ["r²SCAN ground state, with core levels and field gradients, in VASP, 2 runs (180 to 181 atoms): 714 to 943 s each on 16 vCPUs (AMD EPYC).", "LAK ground state, with core levels and field gradients, in VASP (181 atoms): 1,387 s on 16 vCPUs (Intel Xeon).", "HSE06 ground state, with core levels and field gradients, in VASP (181 atoms): 3,655 s on 16 vCPUs (AMD EPYC)."]}